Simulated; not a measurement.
{"formula": "LiBaBiS3", "space_group": "P2_1/m", "property": "effective masses", "method": {"name": "r²SCAN+rVV10 without spin–orbit coupling or phonons, as the bare bands' conductivity masses, averaged over each edge's carriers at 300 K", "program": "The DFT code and BoltzTraP2 26.3.1", "known_error": "Without spin–orbit coupling, masses in compounds of Tl, Pb, Bi, Po or At can be far off, and in our tests on two lead chalcogenides were about four times the measured ones or more."}, "notes": ["A carrier's mass is the harmonic mean over directions.", "The distance to the next band is the least at one k-point, among the states within 0.1 eV of the edge.", "Spin–orbit coupling on its heavy atoms can change the masses markedly.", "Coordinates of k are in the reciprocal axes of the conventional cell.", "The remaining notes are on the crystal's structure and ground state.", "Without spin–orbit coupling, the gap in r²SCAN+rVV10 of a compound of Pb, Bi or Po can be far wider than the real one, as it is in PbTe and Bi₂Te₃.", "With spin–orbit coupling a gap in r²SCAN+rVV10 is usually too narrow, so it needn't be nearer the real one than the gap without."], "values": {"electron_mass_mₑ": 0.44, "electron_masses_by_direction_mₑ": {"along b": 0.19, "at 3° from a": 0.64, "at 3° from the normal to the ab plane": 9.1}, "electron_density_of_states_mass_mₑ": 0.96, "effective_density_of_conduction_states_at_300_K_per_cm3": 2.3e+19, "conduction_bottom_at": "zone-boundary point k = (0.5, 0, −0.5)", "distance_to_the_next_conduction_band_eV": 0.34, "hole_mass_mₑ": 1.4, "hole_masses_by_direction_mₑ": {"at 16° from the normal to the bc plane": 0.96, "along b": 1.2, "at 16° from c": 3.5}, "hole_density_of_states_mass_mₑ": 2.5, "effective_density_of_valence_states_at_300_K_per_cm3": 9.8e+19, "valence_top_at": "zone-boundary point k = (0.5, 0, 0)", "distance_to_the_next_valence_band_eV": 0.18}, "structure": {"cell": {"a": 8.588, "b": 4.126, "c": 8.9, "beta": 104.86}, "sites": [["Li", "2e", 0.0877, 0.25, 0.0926], ["Ba", "2e", 0.1946, 0.25, 0.7432], ["Bi", "2e", 0.6718, 0.25, 0.6613], ["S", "2e", 0.1104, 0.25, 0.369], ["S", "2e", 0.5539, 0.25, 0.3286], ["S", "2e", 0.8009, 0.25, 0.9798]], "relaxed_in": "r²SCAN+rVV10", "starting_structure": "a calculated one from the Alexandria database"}, "ground_state": {"method": "r²SCAN+rVV10", "program": "dft", "energy_above_hull_meV_per_atom": 25, "magnetic_order": "none"}, "notes_on_the_results": {"notes": ["The remaining notes are on the crystal's structure and ground state.", "The crystal lies 25 meV per atom above another structure of this formula, one built by analogy with a form of LiBaYS₃, in space group Cmcm."]}, "run_times": {"this_property": ["r²SCAN+rVV10 single point with band energies, 6 runs (12 atoms, 36 k-points): from 7 s (bands at 52 k-points) to 41 s (bands at 320 k-points) on 16 vCPUs, summing to 1.8 min.", "BoltzTraP2, band interpolation and Boltzmann transport (12 atoms, 4 bands, 826 irreducible k-points): 23 s on 4 vCPUs (AMD EPYC).", "Together these used 30 vCPU-minutes."]}}